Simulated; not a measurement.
{"formula": "ReO2F3", "space_group": "P2_1/c", "property": "large polarons", "method": {"name": "r²SCAN+rVV10, by Fröhlich's model and Feynman's solution of it, from the band masses, the Born charges and the vibrations at Γ, with the response to a field in r²SCAN", "program": "dft", "known_error": "In our tests on six simple semiconductors and halides, the electrons' coupling lay within 20% of the value that follows from measurements in five (listed by Devreese, arXiv:cond-mat/0004497) and was half of it in CuCl (whose measured phonon we took from memory), and holes, edges of d or f bands and compounds of Pb, Bi or Po weren't tested."}, "notes": ["Spin–orbit coupling is left out. Where an edge is made of the levels of Re, other than s levels, it can change that carrier's mass severalfold, and the other values change with the mass.", "Masses are in electron masses, at the polar phonons' energy from each band edge, and α is the Fröhlich coupling. The model leaves out short-range forces, which can trap a carrier whatever its α.", "Here k is in the reciprocal vectors of the cell that is given.", "The remaining notes are on the crystal's structure and ground state.", "The gap of a halide in r²SCAN+rVV10 is typically 25 to 35% too narrow, by our tests.", "With spin–orbit coupling a gap in r²SCAN+rVV10 is usually too narrow, so it needn't be nearer the real one than the gap without."], "caution": "Some of these results are doubtful; see the notes after them.", "values": {"electron_frohlich_coupling": null, "electron_polaron_binding_meV": null, "electron_polaron_mass_m_e": null, "hole_frohlich_coupling": 11.8, "hole_polaron_binding_meV": null, "hole_polaron_mass_m_e": null, "mean_longitudinal_polar_phonon_meV": 44}, "structure": {"cell": {"a": 5.363, "b": 4.817, "c": 12.336, "beta": 99.04}, "sites": [["Re", "4e", 0.1813, 0.2208, 0.3682], ["O", "4e", 0.2444, 0.0882, 0.9826], ["O", "4e", 0.3432, 0.5716, 0.9024], ["F", "4e", 0.0445, 0.0408, 0.2125], ["F", "4e", 0.1332, 0.6002, 0.1098], ["F", "4e", 0.4038, 0.1199, 0.7883]], "relaxed_in": "r²SCAN+rVV10", "starting_structure": "a calculated one from the Materials Project"}, "ground_state": {"method": "r²SCAN+rVV10", "program": "dft", "energy_above_hull_meV_per_atom": 0, "magnetic_order": "none"}, "notes_on_the_results": {"notes": ["ε∞ is 2.75 and ε₀ is 5.64, and 1/ε∞ − 1/ε₀, as a mean over directions, is 0.174. The longitudinal polar modes that screen most lie between 20 and 91 meV. One mean stands for them only roughly.", "Electrons, at a point near k = (0.13, 0.44, −0.16): their bands are flat in some direction, so they have no mass, and the model doesn't apply.", "Holes, at a point near k = (0, 0.29, 0.02): the conductivity mass is 13, and α uses ⟨√m⟩² = 13. Summed over the polar modes, α is 11.78, and with a mean phonon of 44 meV the length √(ħ/2mω) is 2.5 Å. The polaron is bound by 772 meV, and its mass is 3700. The polaron's binding and mass count as no value, since so strongly coupled a carrier may well trap itself and hop, which a large polaron's model doesn't describe."]}, "run_times": {"this_property": ["r²SCAN+rVV10 finite-difference Γ-point phonons with their ground state (24 atoms, 32 k-points): 2.4 min on 16 vCPUs (AMD EPYC).", "r²SCAN DFPT permittivity and Born charges with their ground state (24 atoms, 32 k-points, further k-points of its own for the field's response): 14 s on 16 vCPUs (AMD EPYC).", "r²SCAN+rVV10 single point with band energies, 4 runs (24 atoms, 32 k-points): from 7 s (bands at 23 k-points) to 37 s (bands at 393 k-points) on 16 vCPUs (AMD EPYC), summing to 80 s.", "r²SCAN+rVV10 single point with band energies, 3 runs (24 atoms, 32 k-points): from 9 s (bands at 1 k-point) to 17 s (bands at 5 k-points) on 4 vCPUs (AMD EPYC), summing to 36 s.", "Together these used 66 vCPU-minutes."]}}